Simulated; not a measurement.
{"formula": "Cs2US2Br4", "space_group": "C2/m", "property": "refractive index and optical absorption", "method": {"name": "r²SCAN+rVV10 by independent particles, moved to HSE06's gap, without excitons, local fields, phonons or spin–orbit coupling", "program": "dft", "known_error": "In our tests on 54 crystals with direct gaps over 1.2 eV, it missed the refractive index measured below the gap by 3% on average, while Abbe numbers were about a quarter too high, and absorption near the edge was often only half the measured."}, "notes": ["With an empty 5f shell, the real absorption can begin far under HSE06's gap. UO₃'s begins about 1 eV under it (Wei et al., Chem. Sci. 16, 6744, 2025), and uranyl salts absorb from 2.5 eV (Skrodzki et al., Sci. Rep. 8, 11629, 2018), though our HSE06 gives UO₂F₂ a gap of 5.0 eV. If p, d or f levels of uranium form a band edge, spin–orbit coupling mixes them, which can brighten a weak or forbidden transition, though not one that parity forbids, and can shrink the spread between polarisations. r²SCAN+rVV10 misplaces the f levels of uranium, so the transitions from or to them are unreliable.", "The onsets share the error of HSE06's gap. In our three tests on gaps that end in an empty f level, HSE06 without spin–orbit coupling lay 0 to 1.1 eV above the measured optical gap.", "The remaining notes are on the crystal's structure and ground state.", "Where empty 5f levels set the gap, that in r²SCAN+rVV10 can be far narrower than a hybrid functional's, and we haven't tested it against measurement.", "With spin–orbit coupling a gap in r²SCAN+rVV10 is usually too narrow, so it needn't be nearer the real one than the gap without."], "caution": "Some of these results are doubtful; see the notes after them.", "structure": {"cell": {"a": 12.857, "b": 7.688, "c": 6.199, "beta": 88.04}, "sites": [["Cs", "4i", 0.3324, 0, 0.2606], ["U", "2a", 0, 0, 0], ["S", "4i", 0.1484, 0, 0.7692], ["Br", "8j", 0.0895, 0.2568, 0.2436]], "relaxed_in": "r²SCAN+rVV10", "starting_structure": "a calculated one from the Alexandria database"}, "values": {"refractive_index_at_long_wavelengths": 2.02, "electronic_permittivity": 4.08, "refractive_index_at_589_nm": 2.14, "refractive_index_at_589_nm_by_polarisation": {"at 30° from c": 2.05, "along b": 2.07, "at 32° from a": 2.29}, "birefringence_at_long_wavelengths": 0.214, "birefringence_at_589_nm": 0.238, "abbe_number": null, "onset_of_direct_absorption_at_1_per_μm_eV": 2.71, "onset_above_band_gap_eV": 0.16, "onset_of_direct_absorption_at_10_per_μm_eV": 2.84, "direct_absorption_at_589_nm_per_μm": 0, "efficiency_of_an_ideal_solar_cell_0.5_μm_thick_by_direct_absorption_percent": 8.4}, "ground_state": {"method": "r²SCAN+rVV10", "program": "dft", "energy_above_hull_meV_per_atom": 113, "magnetic_order": "none"}, "notes_on_the_results": {"notes": ["Every transition is moved up by 1.24 eV, which makes the least direct gap 2.62 eV, as in HSE06. The band gap in HSE06 is 2.55 eV, and without phonons nothing is absorbed between the two.", "The transition across r²SCAN+rVV10's least direct gap, at Γ, is forbidden or nearly so: its Kane energy 2|p|²/m is under 0.01 eV. No transition at that point up to 3.0 eV higher has a mean Kane energy of 1 eV.", "Some polarisation reaches 1 per μm at 2.69 eV, and at 2.79 eV all of them do, a spread of 0.09 eV. The first polarisation lies at 17° from a and the last at 5° from c, 80° apart.", "Up to 10 eV, the mean ε₂, smoothed by 0.1 eV, has 6 peaks, of which the lowest in energy and the most prominent are 1.6 at 2.9 eV, 3.8 at 3.9 eV, 4.0 at 5.9 eV and 3.2 at 7.2 eV.", "The mean index rises by 0.1575 from 656 to 486 nm, for an Abbe number of 7.2, which doesn't count, since the crystal absorbs at or near those wavelengths.", "Sunlight (AM1.5G) offers 5.7 mA/cm² above the band gap of 2.55 eV, of which a film 500 nm thick on a mirror, with no reflection at its front, absorbs 4.1 by direct transitions. With only the radiative loss of a perfect absorber with that gap, a film's efficiency would be 8.4%.", "Spin–orbit coupling, which is left out, narrows the least direct gap by 0.30 eV, and may move the onsets by as much. A solar cell's efficiency could be far from this one."]}, "run_times": {"this_property": ["HSE06 single point with band energies (9 atoms, 50 k-points, bands at 6 k-points): 4.1 min on 16 vCPUs (Intel Xeon).", "r²SCAN+rVV10 single point with independent-particle optics (9 atoms, 50 k-points, 101 bands, k·p interpolation between the k-points): 76 s on 4 vCPUs (Intel Xeon).", "r²SCAN+rVV10 single point with independent-particle optics (9 atoms, 50 k-points, 1 k-point for the optics, 28 empty bands): 63 s on 4 vCPUs (Intel Xeon).", "Together these used 75 vCPU-minutes."]}}